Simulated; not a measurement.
{"formula": "TbV4Fe8", "space_group": "I4/mmm", "property": "surface energy and work function", "of": {"face": "(1 0 1)", "terminations": ["V, with 4 Fe at 0.59 Å beneath it as cut", "Fe, with TbV2Fe2 at 1.13 Å beneath it as cut"]}, "method": {"name": "r²SCAN on a slab", "program": "our DFT code", "known_error": "In our r²SCAN tests on four faces of Fe and Ni, work functions were 0.25 to 1.0 eV too low, and Fe's mean surface energy matched measurement; other magnets' are untested."}, "notes": ["The slab was started in the crystal's magnetic order, and no other was tried at the face.", "The surface stress is rough: in our test on one face of a metal, it went from 0.8 to 1.9 N/m with the mesh and the thickness.", "The moments are sizes, for each element's outermost atoms, however deep those lie. Each is within a sphere whose radius is about 0.4 of its atom's shortest bond, so a change in that bond at the face changes the value by that alone.", "The cut breaks 18.9 Fe–Fe (2.37 to 2.77 Å), 18.9 V–Fe (2.63 Å), 14.2 Tb–Fe (3.08 to 3.27 Å), 9.4 V–V (2.94 Å) and 2.4 Tb–V (3.09 Å) bonds per nm², for the two new faces together.", "The slab's two sides differ, so its energy and stress are their means, and any pair of numbers is in the order of the terminations.", "The slab is bare and stoichiometric. A learned potential (PET-OMat) chose its cut and starting positions, from which r²SCAN relaxed it, with its middle held. A reconstruction may have been missed, and no other thickness was tried.", "The remaining notes are on the crystal's structure and ground state.", "Tb is calculated as trivalent, with its 4f electrons held in the core, so their moment and levels are left out. Its PAW file is pslibrary's, regenerated with an added f projector that was set by agreement with VASP.", "r²SCAN puts the magnetic metals Cr, Fe and Co too low in energy beside many of their compounds, so one that has been made can seem unstable, most of all where that element is among its competing phases.", "r²SCAN can give a metal moments that are too large, or that the real one lacks, and can choose the wrong order."], "structure": {"cell": {"a": 8.618, "c": 4.745}, "sites": [["Tb", "2a", 0, 0, 0], ["V", "8i", 0.3581, 0, 0], ["Fe", "8f", 0.25, 0.25, 0.25], ["Fe", "8j", 0.2727, 0.5, 0]], "relaxed_in": "r²SCAN", "starting_structure": "a calculated one from the Materials Project", "slab": {"atoms": 39, "thickness_A": 12.5, "surface_cell": {"a": 6.54, "b": 6.54, "gamma": 82.4}}}, "values": {"mean_surface_energy_J_per_m2": 2.4, "work_function_eV": [4.22, 4.04], "mean_tensile_surface_stress_averaged_over_directions_N_per_m": 0.9, "outer_atoms_move_out_from_slab_middle_A": [{"V": -0.14}, {"Fe": -0.22}], "moment_within_spheres_of_topmost_atoms_μB": [{"V": 2.05, "Fe": 2.82}, {"V": 1.99, "Fe": 2.75}], "their_moment_within_spheres_in_the_crystal_μB": [{"V": 1.38, "Fe": 2.44}, {"V": 1.38, "Fe": 2.57}]}, "ground_state": {"method": "r²SCAN", "program": "our DFT code", "energy_above_hull_meV_per_atom": 76, "magnetic_order_without_4f_moments": "ferrimagnetic"}, "notes_on_the_results": {"notes": ["Another cut of this face gives 2.35 J/m², as the mean of its two sides."]}, "run_times": {"this_property": ["The learned potential PET-OMat, first guess at the structure, which DFT may not use (13 atoms): 9 s on 4 vCPUs (Intel Xeon).", "The learned potential PET-OMat, screening and relaxations of candidate slabs, 3 runs (at most 96 atoms): from 66 s (1 face) to 3.2 min (12 faces) on 16 vCPUs (AMD EPYC), summing to 5.6 min.", "Our DFT code, r²SCAN relaxation in a fixed cell, 5 runs (spin-polarised, cell with vacuum): from 2.0 min (26 atoms, 64 k-points, 5 steps) to 15 min (78 atoms, 20 k-points, 8 steps) on 16 vCPUs (AMD EPYC), summing to 30 min.", "Our DFT code, r²SCAN single point, 9 runs (spin-polarised): from 94 s (13 atoms, 1,296 k-points) to 10 min (78 atoms, 42 k-points, cell with vacuum) on 16 vCPUs (AMD EPYC), summing to 34 min.", "Together these used 19 vCPU-hours.", "These runs were for 5 cuts of its faces together."]}}